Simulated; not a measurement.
{"formula": "TiTaVRh", "space_group": "P4mm", "property": "magnetic ground state among collinear orders", "method": {"name": "r²SCAN", "program": "dft", "known_error": "On metals of V to Ni other than oxides and halides in our tests, it told rightly whether a magnet has a net moment or is an antiferromagnet in 82 of 96, made strong magnets' net moments 14% too large on average, and gave moments to 13 of 22 that have no magnetic order. Its competing phases and elements may have used any of our builds. Put on one zero, their energies agreed within 0.13 meV per atom in nine of ten, but about one magnetic run in fifty ended in another state."}, "notes": ["The moments are spins alone, and a site's is that within a sphere whose radius is about 0.4 of its atom's shortest bond.", "The values with spin–orbit coupling rest on a further run, with no atom moved and the spins started along c. All the others leave it out.", "Plain r²SCAN's moments in the antiferromagnetic metals that we tested were about right where the measured ones are large, but 1 to 2 μB too high where those are about 2 μB or less. Plain r²SCAN also gives moments, small or large, to many metals that have no magnetic order."], "caution": "Some of these results are doubtful; see the notes after them.", "structure": {"cell": {"a": 3.107, "c": 6.335}, "sites": [["Ti", "1a", 0, 0, 0], ["Ta", "1a", 0, 0, 0.4918], ["V", "1b", 0.5, 0.5, 0.2434], ["Rh", "1b", 0.5, 0.5, 0.7491]], "relaxed_in": "r²SCAN", "starting_structure": "a calculated one from the Alexandria database"}, "values": {"magnetic_order": "antiferromagnetic", "kind_of_order_is_decided_in_this_method": false, "net_moment_μB_per_formula_unit": 0.0, "site_moments_μB": {"Ti": [0.11, -0.11], "Ta": [0.05, -0.05], "V": [0.94, -0.94], "Rh": [0.03, -0.03]}, "with_spin_orbit": {"sizes_of_spin_moments_μB": {"V": 0.9}}, "without_it_on_the_same_k_points": {"sizes_of_spin_moments_μB": {"V": 0.91}}, "list_of_orders": [{"order": "spins opposed in half of the V–V pairs at 3.10 Å and none at 6.32 Å (0.5 μB on V)", "energy_meV_per_magnetic_atom": -4.0}, {"order": "the ground state's order (spins opposed in none of the V–V pairs at 3.10 Å and all at 6.32 Å)", "energy_meV_per_magnetic_atom": -4.0}, {"order": "spins opposed in half of the V–V pairs at 3.10 Å and half at 6.32 Å (0.5 μB on V)", "energy_meV_per_magnetic_atom": -2.0}, {"order": "spins opposed in half of the V–V pairs at 3.10 Å and all at 6.32 Å (0.4 μB on V)", "energy_meV_per_magnetic_atom": -1.2}, {"order": "no moments", "energy_meV_per_magnetic_atom": 0}]}, "ground_state": {"method": "r²SCAN", "program": "dft", "energy_above_hull_meV_per_atom": 51}, "notes_on_the_results": {"notes": ["By their coarse meshes of k-points, the list's energies can be several meV off.", "The magnetic order is undecided, since the lowest states are too close to rank with confidence. The values are for one of them. Spins are parallel out to 6.21 Å, and opposed in all of the V–V pairs at 6.33 Å and in none at 6.95 Å. The spins form alternating (001) layers, 6.3 Å apart. Only some starts reach its moments, and DFT often gives such a metal moments that the real one lacks, so this one's may not be real.", "This is the lowest state found from ten collinear starts. The list's distances and energies, per V, are from rougher runs with fewer k-points, on the structure relaxed from parallel spins. With the two compared states relaxed and with the full k-points, this state lies 3.5 meV per V below the state without moments. The list leaves out further states, from −1.2 up."]}}